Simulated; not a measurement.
{"formula": "Ba8Au2Zn", "space_group": "P1", "property": "Bader charges", "method": {"name": "r²SCAN, with Bader's analysis of the density", "program": "our DFT code", "known_error": "In our tests on over 100 crystals, our DFT code's and VASP's mean charges of an element differed by 0.01 e in the median, and by about 0.3 e at most, in perchlorates, where our DFT code's match a calculation with all the electrons."}, "notes": ["Sites are numbered by element in the order of the structure's list, and are given only where an element's atoms differ by 0.05 e or more.", "A Bader charge is not an oxidation state: in a salt it's usually smaller, and in an alloy it also counts how the atoms share the space.", "Our own script averages the atoms' charges, and gives any maximum of the density on a bond between two like atoms of a non-metal or metalloid to those atoms.", "The values leave out spin–orbit coupling."], "caution": "Some of these results are doubtful; see the notes after them.", "structure": {"cell": {"a": 7.94, "b": 8.439, "c": 16.467, "alpha": 97.76, "beta": 100.79, "gamma": 95.73}, "sites": [["Ba", "1a", 0, 0, 0], ["Ba", "1a", 0.0043, 0.4945, 0.6188], ["Ba", "1a", 0.3864, 0.8926, 0.5901], ["Ba", "1a", 0.3933, 0.3692, 0.9541], ["Ba", "1a", 0.4235, 0.0555, 0.3665], ["Ba", "1a", 0.4291, 0.5403, 0.2287], ["Ba", "1a", 0.4802, 0.3511, 0.714], ["Ba", "1a", 0.4896, 0.8602, 0.8507], ["Ba", "1a", 0.499, 0.0012, 0.1216], ["Ba", "1a", 0.5081, 0.5057, 0.4901], ["Ba", "1a", 0.8906, 0.3985, 0.085], ["Ba", "1a", 0.8952, 0.8917, 0.464], ["Ba", "1a", 0.9305, 0.5582, 0.8659], ["Ba", "1a", 0.9366, 0.0365, 0.7341], ["Ba", "1a", 0.9672, 0.8521, 0.2216], ["Ba", "1a", 0.9818, 0.3659, 0.3486], ["Au", "1a", 0.1813, 0.1871, 0.1949], ["Au", "1a", 0.2218, 0.7177, 0.3866], ["Au", "1a", 0.6904, 0.686, 0.6919], ["Au", "1a", 0.7315, 0.2152, 0.8845], ["Zn", "1a", 0.214, 0.2127, 0.5215], ["Zn", "1a", 0.6981, 0.7058, 0.0247]], "relaxed_in": "r²SCAN", "starting_structure": "a calculated one from the Alexandria database"}, "values": {"mean_charges_e": null}, "ground_state": {"method": "r²SCAN", "program": "our DFT code", "energy_above_hull_meV_per_atom": 60, "magnetic_order": "ferromagnetic", "kind_of_order_is_decided_in_this_method": false}, "notes_on_the_results": {"notes": ["A run for this analysis departs from the ground state's: a moment differs by 0.26 μB. So one of the two isn't converged, or they are in different states. For that reason its figures, which follow, don't count as the crystal's values.", "Bader charges, in e, as each element's mean: Ba +0.70, Au −1.96 and Zn −1.69.", "Where an element's atoms differ, their charges by site are: Ba1 +0.57, Ba2 +0.64, Ba3 +0.62, Ba4 +0.65, Ba5 +0.75, Ba6 +0.87, Ba7 +0.64, Ba8 +0.89, Ba9 +0.61, Ba10 +0.56, Ba11 +0.64, Ba12 +0.66, Ba13 +0.72, Ba14 +0.86, Ba15 +0.61 and Ba16 +0.90.", "The atoms' regions have mean volumes, in Å³, of: Ba 46.7, Au 52.9 and Zn 52.9.", "The remaining notes are on the crystal's structure and ground state.", "The crystal's relaxation began in space group Cm with 11 atoms in the primitive cell, and didn't keep that symmetry.", "The magnetic order is undecided, since the orders that were compared may have ended in different structures or states. DFT often gives a metal weak moments that the real one lacks, so this one's may not be real."]}, "run_times": {"this_property": ["Our DFT code, r²SCAN single point with Bader charges (22 atoms, 96 k-points, spin-polarised): 82 min on 32 vCPUs (Intel Xeon)."]}}